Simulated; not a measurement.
{"formula": "ScTc2O8Cl", "space_group": "P-3m1", "property": "electric field gradients and quadrupole couplings", "method": {"name": "r²SCAN", "program": "dft", "known_error": "In our tests on 74 crystals, 83 quadrupole couplings of various elements lay typically 10% from the measured ones, and within 25% four times in five, though small ones can be far off."}, "notes": ["The gradients are for atoms at rest. Vzz is the tensor's principal value of largest size. A coupling is the size of eQVzz/h, for the isotope's tabulated quadrupole moment Q (Stone, IAEA, INDC(NDS)-0833, 2021). A site's number counts its element's sites in the structure's order.", "The remaining notes are on the crystal's structure and ground state.", "The gap in r²SCAN is typically 20 to 30% too narrow, by our tests."], "structure": {"cell": {"a": 6.462, "c": 5.312}, "sites": [["Sc", "1a", 0, 0, 0], ["Tc", "2d", "1/3", "2/3", 0.2421], ["O", "2d", "1/3", "2/3", 0.5598], ["O", "6i", 0.1884, 0.8116, 0.1361], ["Cl", "1b", 0, 0, 0.5]], "relaxed_in": "r²SCAN", "starting_structure": "a calculated one from the Alexandria database"}, "values": {"sites": {"Sc": {"Vzz_1e21_V_per_m2": 1.86, "asymmetry": 0.0, "isotope": "45Sc", "quadrupole_coupling_size_MHz": 9.92, "highest_NQR_line_MHz": 2.12}, "Tc": {"Vzz_1e21_V_per_m2": 0.63, "asymmetry": 0.0, "isotope": "99Tc", "quadrupole_coupling_size_MHz": 1.98, "highest_NQR_line_MHz": 0.33}, "O1": {"Vzz_1e21_V_per_m2": 2.5, "asymmetry": 0.0, "isotope": "17O", "quadrupole_coupling_size_MHz": 1.55, "highest_NQR_line_MHz": 0.464}, "O2": {"Vzz_1e21_V_per_m2": 4.98, "asymmetry": 0.23, "isotope": "17O", "quadrupole_coupling_size_MHz": 3.08, "highest_NQR_line_MHz": 0.916}, "Cl": {"Vzz_1e21_V_per_m2": 11.5, "asymmetry": 0.0, "Vzz_axis": "along c (towards a neighbouring Sc)", "isotope": "35Cl", "quadrupole_coupling_size_MHz": 22.7, "highest_NQR_line_MHz": 11.3}}}, "ground_state": {"method": "r²SCAN", "program": "dft", "energy_above_hull_meV_per_atom": 9, "magnetic_order": "none"}, "notes_on_the_results": {"notes": ["By Löwdin's projections, Cl's p orbital along the axis of Vzz holds 1.71 electrons, and the two across it 1.90 each on average. These counts move charge from anions to cations, so they compare only between sites with like neighbours, and to about 0.03 electron. In our tests an imbalance of under 0.2 electron followed the gradient poorly."]}, "run_times": {"this_property": ["r²SCAN single point with electric field gradients (12 atoms, 243 k-points): 18 s on 4 vCPUs (Intel Xeon).", "r²SCAN single point (12 atoms, 243 k-points): 16 s on 4 vCPUs (Intel Xeon).", "Together these used 2.3 vCPU-minutes."]}}